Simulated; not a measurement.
{"film": "amorphous In–Ga–Sn oxide (In:Ga:Sn = 1:1:1)", "defect": "an oxygen vacancy", "series": "Oxygen vacancies in amorphous In–Ga–Sn oxide (In:Ga:Sn = 1:1:1), from site to site", "method": "Plane-wave PAW DFT in our DFT code, at the one k-point (¼, ¼, ¼) and at the film's own fixed lattice. r²SCAN found the structures, with the middle of a smooth cutoff at 330 eV in the searches and then at 540 eV. HSE06, DD-PBE0 and HISS are single points at those structures, at 510 eV. DD-PBE0 has 1/ε∞ = 0.269 of exact exchange, by the film's calculated ε∞, and HISS is a double range-separated hybrid. An even number of electrons was relaxed without spin, and then tested for a lower magnetic state in r²SCAN, but in the hybrids only at saddles with a narrow gap. \"HSE06, relaxed\" is no single point, but has each structure converged again in HSE06. At each charge DFT relaxed starting structures about the site, and for a full shell that stayed there a learned potential proposed more. The lowest form at the site was taken, which needn't be the lowest in the cell. Where hops were searched, it then settled, step by step, into any lower minimum that it reaches with its electrons kept, either over less than 0.2 eV or, if that minimum is no hop away, by a way no higher than its lowest hop. Values are for the settled form unless they say otherwise. A vacancy lies at that O site of the perfect film which is left over when all O are matched to those by the least movement, so it can move while trapped electrons stay on some of the same metals. An ionised one often settles at another site, and its main level then includes that move. Annealing, which wasn't done, would let an ionised one find lower sites and the glass close up further about it, and so raise its levels. Where no other start held two electrons, some moved metals or an O by 1 to 3 Å to make room for them, and how fast such a form arises is unknown. A formation energy has the Fermi level at the conduction edge, counts O from ½O₂ and H from ½H₂ at rest, and has Kumagai and Oba's correction for a charge's images. A level (q/q′) is the Fermi level at which those charges tie. Levels are counted from the same method's conduction edge in the perfect cell, with its atoms at rest, so a negative one is in the gap and a positive one in the band. That edge is at Γ, from a 2×2×2 mesh. Electrons that spread over more than a quarter of the atoms are the band's, and give no value. Atoms' shares and charges, lengths and harmonic wavenumbers are r²SCAN's. A free energy adds the ideal gas and three modes for each atom that comes or goes, and no other change in the film's vibrations or edges. To see whether the glass itself had relaxed, each full shell's form was undone, with any missing O put back in the best of up to 25 holes. A form one hop away wasn't, and may include such a gain. It's the end of one of the lowest few hops, and others may end lower. A metal counts as bonded to O and to H within 2.65 and 2.45 Å for In, 2.35 and 2.2 Å for Ga and 2.6 and 2.35 Å for Sn. A bond to O is broken or made if it passes that by 0.15 Å on both sides. Coordinates are in Å from the O, the vacant site, the H or the middle of two H.", "film's_making": "The film is modelled by 6 cubic and periodic cells of 152 atoms, with no surface and no hydrogen of their own. They're fully oxidised (In at +3, Ga at +3, Sn at +4), so no cation dopes them, and they have no carriers. A learned potential cooled each from a melt, at 30 K/ps from 1,900 to 700 K, at no pressure. Its cations began mixed at random, and cells so small can't show whether they would separate. r²SCAN relaxed the cells to zero pressure, though a cube keeps a shear stress, mostly of 1 to 2 GPa, and aged them: it put a vacancy (neutral, and +2) or a proton at each O, or a hydride beside each metal atom, relaxed, undid that and relaxed again, and kept forms that were over 0.04 eV lower with no O–O or metal–metal bond. A wider search can still find lower ones. A sputtered or ALD film isn't made so, and its structure may differ.", "known_errors": "A random sample of defects was repeated, across some tens of amorphous oxides of In or Sn with various other cations. At the same structures, 34 r²SCAN levels differed in VASP by 0.03 eV, and 70 formation energies by 0.05 (root mean squares; 2 and 4% of the gap). From each method's conduction edge, 136 levels lay on average 0.53 eV higher in r²SCAN than in the RPA with G₀W₀'s edge, and 0.38 higher in HSE06 (20 and 14% of G₀W₀'s gap). DD-PBE0's and HISS's differed from the RPA's by 2 and 4% of it (root mean squares), though their gaps are 19 and 23% wider. None of those was a one-electron level, or that of a hydroxyl's own search. The following tests are of the same methods in amorphous In–Ga–Zn oxides, and not in this film. At 34 sites r²SCAN's search was repeated with twice the effort and another seed. Of their 60 forms, 49 kept their energy within 0.05 eV. Seven came out lower, by up to 0.4 eV (about 30% of r²SCAN's gap), and four higher, by up to 0.75. Forms in five compositions were relaxed again in cells eight times as large, in r²SCAN at the lower cutoff and with no new search. Some bare vacancies then gave their electrons to the band, and fell by 0.4 to 1.5 eV (30% of r²SCAN's gap or more), so the small cell can hold forms that a film wouldn't. They were all three neutral ones whose filled level lay within 0.3 eV of the conduction edge, three of 13 from there to 0.7, and seven of nine at +1 within 0.6, but none of 13 deeper forms. With electrons kept at the defect, 39 levels moved by 0.05 eV (root mean square; 4% of that gap), and 81 formation energies by 0.06, but 20 others, in which more than five atoms move over 0.5 Å, by 0.18 (15%). Where the ionised vacancy barely stays at its site, how far it settles depends on the search. ", "lab_check": "Nothing that this method gives for defects in this film has been checked against measurements. Against six measured amorphous oxides with Sn or Mg, HSE06's gaps were on average 31% too narrow, and HISS's and DD-PBE0's 12 and 15% off (root mean squares). What follows is of the same method in oxides of In, Ga and Zn alone. We found no measured thermodynamic level or formation energy of this defect in an amorphous film, so those and their trends with composition are unchecked. In crystalline ZnO, each method makes the vacancy deep, with no stable +1 charge, as is observed. Its filled level's depth there was 32% (1.0 eV) less than its absorption peak's energy in HSE06, which misses our bar of 0.8 eV, and 9 to 11% less in DD-PBE0 and HISS. With no bar set, 53 neutral vacancies' filled levels in amorphous InGaZnO₄ were compared with the mean optical depths of states in two sorts of transistor, which were put down to vacancies only by comparison with DFT. On average HSE06's were 17 and 31% too shallow, DD-PBE0's 36 and 13% too deep, and HISS's within 15%. HSE06's gap of amorphous InGaZnO₄ is 21% under measured ones, and DD-PBE0's and HISS's are 8 to 9% over.", "cell": {"atoms": "In19 Ga19 Sn19 O95", "side_Å": 12.48, "film's_density_g/cm³": 6.24}, "site": "cell 3, site 92 (GaSn2), an O that was chosen at random, apart from its cell's others", "that_O_in_the_perfect_film": {"its_metals_(and_how_many_O_each_has)": "Ga at 1.92 Å (4 O), Sn at 2.16 Å (6 O), Sn at 2.18 Å (6 O)", "Bader_charge_e": -1.34, "electron's_potential_energy_over_the_mean_at_O_eV": 0.47, "atoms_within_3.5_Å_xyz": "O 0.00 0.00 0.00; Ga -0.89 1.61 0.54; Sn 0.40 -0.36 2.09; Sn 0.18 0.81 -2.01; O -0.27 2.53 -0.89; O 2.26 0.13 1.53; O -0.19 1.62 2.22; O 0.32 -1.29 -2.46; O -2.61 0.99 0.64; O 2.21 0.82 -1.68; In 2.86 -0.59 -0.33; O -1.51 -1.14 2.39; O -1.79 0.77 -2.51; Ga -1.12 -2.35 -1.94; O 0.64 -2.39 2.12; O -2.64 -2.03 -0.86"}, "cell's_gap_eV": {"r²SCAN": 1.54, "HSE06": 2.57, "DD-PBE0": 3.46, "HISS": 3.57, "HSE06, relaxed": 2.61}, "calculated_static_permittivity_in_the_correction": 13.7, "charges": [{"charge": "+2", "starting_structures": "28, of which 3 went to another place or bonding", "has_settled_at_another_O_site": {"its_metals_(and_how_many_O_each_has)": "Ga at 1.86 Å (4 O), Sn at 2.00 Å (6 O), In at 2.08 Å (5 O)", "Bader_charge_e": -1.3, "electron's_potential_energy_over_the_mean_at_O_eV": -0.13}, "from_the_chosen_site_Å": 2.73, "film's_change": {"furthest_move": "O by 1.94 Å", "move_over_0.5_Å": "3 O, 1 Sn and 1 In", "bonds_broken": "1 In–O and 2 Ga–O", "bonds_made": "1 In–O, 2 Ga–O and 1 Sn–O"}, "atoms_within_3.5_Å_xyz": "O 1.24 0.58 -0.84; Ga 1.43 0.42 1.05; O -1.59 -0.33 -1.09; Sn -1.76 -0.56 0.91; O 0.87 -1.31 1.60; In 0.20 -0.94 -2.21; O 0.20 1.55 1.84; Ga 1.03 2.41 -1.16; O -2.41 1.40 0.69; O 0.57 -2.72 -1.08; O -1.56 -2.57 0.78; Ga -2.81 1.17 -1.09; O -1.49 -0.62 2.88; Sn 1.71 -2.95 0.66", "formation_energy_eV": {"r²SCAN": 1.83, "HSE06": 2.05, "DD-PBE0": 2.86, "HISS": 3.27, "HSE06, relaxed": 2.09}, "of_which_the_images'_correction_in_r²SCAN_eV": 0.36, "formation_energy_at_the_chosen_site,_before_it_settles_eV": {"r²SCAN": 1.89, "HSE06": 2.11, "DD-PBE0": 2.93, "HISS": 3.39, "HSE06, relaxed": 2.18}}, {"charge": "+1", "starting_structures": "3, of which 3 gave electrons to the conduction band", "no_form": "r²SCAN found none here, and the hybrids weren't tried."}, {"charge": "0", "starting_structures": "34, of which 21 gave electrons to the conduction band", "trapped_electrons": {"of_the_highest_filled_level": "Sn with 4 O has 30% (and gains 1.00 e)"}, "film's_change": {"furthest_move": "Sn by 1.00 Å", "move_over_0.5_Å": "1 Sn, 1 Ga and 3 O", "bonds_broken": "1 In–O and 1 Sn–O", "bonds_made": "1 Ga–O and 1 Sn–O"}, "atoms_within_3.5_Å_xyz": "Sn 0.16 -0.33 1.11; Sn 0.13 0.91 -2.02; O 2.18 0.15 1.34; O -0.28 1.68 1.92; O 0.23 -1.21 -2.32; O -0.29 2.51 -0.81; O -2.58 0.90 0.59; O -1.50 -1.03 2.17; Ga -1.42 2.36 0.66; O 2.17 0.91 -1.66; In 2.91 -0.67 -0.51; O 0.66 -2.27 1.97; O -1.84 0.81 -2.47; Ga -1.17 -2.36 -1.90; O -2.65 -2.00 -0.79", "trapped_electrons'_Kohn–Sham_level_eV": {"r²SCAN": -0.77, "HSE06": -1.32, "DD-PBE0": -2.11, "HISS": -1.85, "HSE06, relaxed": -1.4}, "formation_energy_eV": {"r²SCAN": 3.77, "HSE06": 3.76, "DD-PBE0": 3.86, "HISS": 4.52, "HSE06, relaxed": 3.75}, "a_lower_form_one_hop_away": {"hop": "the vacancy moves", "barrier_in_r²SCAN_eV": 1.49, "formation_energy_eV": {"r²SCAN": 3.04, "HSE06": 3.03, "DD-PBE0": 3.11, "HISS": 3.64}}}], "level_(+2/0)_from_the_conduction_edge_eV": {"r²SCAN": 0.97, "HSE06": 0.86, "DD-PBE0": 0.5, "HISS": 0.63, "HSE06, relaxed": 0.83}, "that_level_with_the_lower_forms_one_hop_away_eV": {"r²SCAN": 0.6, "HSE06": 0.49, "DD-PBE0": 0.13, "HISS": 0.19}, "stable_charge_at_the_conduction_edge,_before_any_hop": {"r²SCAN": "+2", "HSE06": "+2", "DD-PBE0": "+2", "HISS": "+2", "HSE06, relaxed": "+2"}, "those_methods_agree_on_it": true, "levels_with_every_charge_at_the_chosen_site_eV": {"(+2/0)": {"r²SCAN": 0.94, "HSE06": 0.83, "DD-PBE0": 0.46, "HISS": 0.57, "HSE06, relaxed": 0.78}}, "notes": ["At charge +2, the film doesn't go back once the defect is undone, but in r²SCAN stays 0.08 eV over where it began."], "note_on_the_runs": "A run of rough relaxations has up to four, with the time of all and the steps of the longest.", "run_times": ["rough r²SCAN relaxations of a search, in our DFT code, 41 runs (151 to 152 atoms): 72 to 1,568 s each on 4 vCPUs (AMD EPYC, AMD EPYC 9755, Intel Xeon).", "relaxations with a learned potential, and not DFT, 2 runs (151 atoms): 4 to 6 s each on one shared H100.", "r²SCAN relaxation and single point, in our DFT code, 5 runs (151 to 152 atoms): 146 to 251 s each on 8 vCPUs (AMD EPYC, AMD EPYC 9755, Intel Xeon).", "single points in HSE06, DD-PBE0, HISS, with the search for lower states, in our DFT code, 2 runs (151 atoms): 550 to 1,257 s each on 16 vCPUs (AMD EPYC, Intel Xeon).", "HSE06 relaxation and single point, in our DFT code, 3 runs (151 atoms): 318 to 1,171 s each on 16 vCPUs (AMD EPYC, Intel Xeon).", "single points in HSE06, DD-PBE0, HISS, with the search for lower states, in our DFT code, 2 runs (151 to 152 atoms): 36 to 46 s each on one H100.", "the molecule O₂ in each method, in our DFT code (2 atoms): 188 s on 8 vCPUs (Intel Xeon).", "r²SCAN force constants by finite differences, in our DFT code (152 atoms): 202 s on 8 vCPUs (AMD EPYC 9755).", "HSE06 relaxation and single point, in our DFT code (152 atoms): 27 s on one H100.", "single points in r²SCAN, HSE06, DD-PBE0, HISS, with the search for lower states, in our DFT code (152 atoms): 101 s on one H100.", "single points in HSE06, with the search for lower states, in our DFT code (152 atoms): 36 s on one H100."]}